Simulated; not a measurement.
{"formula": "PrGeSi", "space_group": "Imma", "property": "Bader charges", "method": {"name": "r²SCAN, with Bader's analysis of the density", "program": "our DFT code", "known_error": "In our tests on ten compounds of lanthanides with 4f in the core, our DFT code's charge on the lanthanide was 0.03 to 0.08 e higher than VASP's, and no other element's differed by more."}, "notes": ["A Bader charge is not an oxidation state: in a salt it's usually smaller, and in an alloy it also counts how the atoms share the space.", "Our own script averages the atoms' charges, and gives any maximum of the density on a bond between two like atoms of a non-metal or metalloid to those atoms.", "Electrons between the atoms, as in an electride, count as an atom's unless the density has a maximum there.", "The remaining notes are on the crystal's structure and ground state.", "Pr is calculated as trivalent, with its 4f electrons held in the core, so their moment and levels are left out. Its PAW file is pslibrary's, regenerated with an added f projector that was set by agreement with VASP."], "values": {"mean_charges_e": {"Pr": 1.48, "Ge": -0.77, "Si": -0.71}, "mean_basin_volumes_Å3": {"Pr": 21.4, "Ge": 23.8, "Si": 21.7}}, "structure": {"cell": {"a": 4.188, "b": 4.195, "c": 15.227}, "sites": [["Pr", "4e", 0, 0.25, 0.1281], ["Ge", "4e", 0, 0.25, 0.5488], ["Si", "4e", 0, 0.25, 0.7127]], "relaxed_in": "r²SCAN", "starting_structure": "a calculated one from the Materials Project"}, "ground_state": {"method": "r²SCAN", "program": "our DFT code", "energy_above_hull_meV_per_atom": 47, "magnetic_order_without_4f_moments": "none"}, "run_times": {"this_property": ["Our DFT code, r²SCAN single point with Bader charges (6 atoms, 720 k-points): 22 s on 4 vCPUs (AMD EPYC)."]}}